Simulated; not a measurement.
{"formula": "Sc2HfAs2", "space_group": "P4/mbm", "property": "relaxed structure and formation energy", "method": {"name": "r²SCAN", "program": "dft", "known_error": "On compounds other than oxides and halides in our tests, it missed measured formation enthalpies by 0.06 eV per atom and volumes by 1.6% on average. Its competing phases and elements may have used any of our builds. Put on one zero, their energies agreed within 0.13 meV per atom in nine of ten, but about one magnetic run in fifty ended in another state."}, "notes": ["A learned potential took the relaxation's first steps, and DFT finished it. No distortion of lower symmetry was looked for, except any that an order of spins or orbitals brings, so the crystal may be unstable against one.", "The values with spin–orbit coupling rest on a further run, with no atom moved and the spins started along c. All the others leave it out.", "The hull is built from a list of measured and predicted phases of these elements, in the same method. Most of those were relaxed by a learned potential and then loosely by DFT, which in a few left the potential's cell as it was.", "In our tests the cohesive energies of 22 transition metals missed by 0.4 eV per atom on average, and a compound carries its elements' errors in proportion.", "The states at the Fermi level are averaged over about 0.1 eV.", "The formation energy is relative to hcp Sc (ferromagnetic in r²SCAN, unlike the real metal; the moments lower that metal by about 40 meV per Sc atom), hcp Hf and black As (not its usual form).", "Our list of phases has no other structure of this formula, so none was compared."], "caution": "Some of these results are doubtful; see the notes after them.", "structure": {"cell": {"a": 7.218, "c": 3.713}, "sites": [["Sc", "4g", 0.1541, 0.6541, 0], ["Hf", "2b", 0, 0, 0.5], ["As", "4h", 0.3487, 0.8487, 0.5]], "relaxed_in": "r²SCAN", "before_relaxation": {"source": "a calculated one from the Alexandria database", "space_group": "P4/mbm", "cell": {"a": 7.234, "c": 3.714}, "sites": [["Sc", "4g", 0.1572, 0.6572, 0], ["Hf", "2b", 0, 0, 0.5], ["As", "4h", 0.3527, 0.8527, 0.5]]}}, "values": {"formation_energy_eV_per_atom": -1.17, "energy_above_hull_meV_per_atom": 105, "cohesive_energy_eV_per_atom": 5.2, "band_gap_eV": 0.0, "states_at_fermi_level_per_eV_per_atom": 0.45, "unenhanced_sommerfeld_coefficient_mJ_per_K2_per_mol_of_atoms": 1.06, "density_g_per_cm3": 7.18, "volume_Å3_per_atom": 19.35, "magnetic_order": "antiferromagnetic", "kind_of_order_is_decided_in_this_method": true, "net_moment_μB_per_formula_unit": 0.0, "formation_energy_with_spin_orbit_eV_per_atom": -1.17, "band_gap_with_spin_orbit_eV": 0.0, "states_at_fermi_level_with_spin_orbit_per_eV_per_atom": 0.45, "dimensions_of_bonding": 3, "is_polar": false, "nearest_neighbours_Å": {"Sc–As": 2.72, "Hf–As": 2.74}, "neighbours": {"Sc": "6 As (2 at 2.72 and 4 at 2.88 Å), 1 Sc at 3.15 Å and 4 Hf at 3.30 Å [distorted ScAs₆ trigonal prism]", "Hf": "4 As at 2.74 Å, 8 Sc at 3.30 Å and 2 Hf at 3.71 Å", "As": "6 Sc (2 at 2.72 and 4 at 2.88 Å), 2 Hf at 2.74 Å and 1 As at 3.09 Å"}, "lowest_mixture_of_other_formulas": [{"formula": "ScAs", "space_group": "Fm-3m", "share_of_atoms": 0.8, "formation_energy_eV_per_atom": -1.593, "structure_is_from": "the Materials Project"}, {"formula": "Hf", "share_of_atoms": 0.2}], "energy_above_that_mixture_meV_per_atom": 105}, "notes_on_the_results": {"notes": ["Through its 6 As, Sc shares faces with 3 Sc, edges with 6 Sc and 4 Hf, and corners with 8 Sc (Sc–As–Sc 146°) and 4 Hf. Through its 4 As, Hf shares edges with 8 Sc, and corners with 8 Sc and 4 Hf (Hf–As–Hf 137°).", "DFT often gives a metal weak moments that the real one lacks, so this one's may not be real."]}, "run_times": {"relaxation_and_ground_state": ["The learned potential PET-MAD, first guess at the structure, which DFT may not use (10 atoms): 12 s on 4 vCPUs (AMD EPYC).", "r²SCAN single point, 8 runs (10 atoms): from 6 s (160 k-points, light settings) to 54 s (160 k-points, spin-polarised, light settings) on 4 vCPUs (AMD EPYC), summing to 3.3 min.", "r²SCAN single point, 8 runs (spin-polarised): from 11 s to 32 s (both of those: 20 atoms, 96 k-points, light settings) on 16 vCPUs, summing to 2.7 min.", "r²SCAN relaxation (10 atoms, 192 k-points, spin-polarised, 5 steps): 15 s on 16 vCPUs (AMD EPYC).", "r²SCAN single point with band energies (10 atoms, 448 k-points, bands at 214 k-points, spin-polarised): 17 s on 16 vCPUs (AMD EPYC).", "r²SCAN single point with density of states (10 atoms, 108 k-points, 864-point k-mesh for the density of states, spin-polarised): 14 s on 16 vCPUs (AMD EPYC).", "r²SCAN+SOC single point with density of states (10 atoms, 108 k-points, 864-point k-mesh for the density of states): 36 s on 16 vCPUs (AMD EPYC).", "Together these used 80 vCPU-minutes."]}}